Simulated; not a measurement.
{"conductor": "Cu (fcc)", "boundary": "Σ11 (113)[1-10] symmetric tilt boundary", "disorientation_deg": 50.5, "guest": "B", "series": ["The resistance that guests add to the Σ11 (113)[1-10] symmetric tilt boundary of Cu (fcc)", "The resistance that B adds to conductors' grain boundaries"], "method": "Landauer transmission at zero bias between two semi-infinite perfect crystals, from plane-wave PAW DFT in our DFT code, in r²SCAN, PBEsol and LAK (the meta-GGA of Lebeda, Aschebrock and Kümmel), all on one structure. The junction's potential comes from a slab of 91 atoms, with about 15 Å or more of each crystal, k-points that span 38 Å or more, a Gaussian smearing of 0.1 eV and no search for lower electronic states. Each crystal's potential comes from a bulk run of its own. The plane waves fade out smoothly around 450 eV in r²SCAN, 360 eV in PBEsol and 570 eV in LAK. The conductance per area, G, is averaged over the electrons' energies at 300 K, with the atoms at rest, and is summed over 1,286 inequivalent k-points in r²SCAN, which the program refined. With G₁ and G₂ the perfect crystals' ballistic conductances, the specific resistance is 1/G − (1/G₁ + 1/G₂)/2, a formula that takes the arriving electrons' directions to be randomised. 1 fΩ m² is 10⁻¹⁵ Ω m². Those sizes and methods are of the cell with 4.72 guests per nm². The clean boundary has the same cutoffs, in its own repeat.", "structure_found_by": "The clean boundary is flat, ordered and at 0 K. 2,376 trials on interatomic potentials, ranked by the learned potential PET-MAD, proposed its forms. r²SCAN relaxed the best in a periodic bicrystal, whose boundaries are about 12 Å apart, and this is the lowest that ended soundly, or the simplest that ties with it. It was then set between two perfect crystals at r²SCAN's lattice, which were held at the offset of that bicrystal's grains, and r²SCAN relaxed the 18 Å between them again, in a slab with about 7 Å or more of each. At 1.18 guests per nm², a learned potential proposed the guest's sites, r²SCAN relaxed 6 of them, and the lowest sound one was taken. Each denser cell starts from that site in a smaller repeat, with no new search, so it needn't be the lowest form at its coverage, and whether it would form wasn't calculated. Every cell was relaxed as a bicrystal with guests at one of its two boundaries, whose grains could part and slide, and then between perfect crystals as the clean one was. The guests are an ordered array, and not a random one. The dilute guest had no moment over 0.1 μB, so no cell has spin.", "tests": "On 15 ordered grain boundaries in 11 conductors, 25 Å of each crystal in the slab changed the resistance by at most 0.5%. Relaxing a region about 10 Å thicker around each of those boundaries changed its resistance by at most 2%. As a second code, SIESTA with TBtrans repeated 200 of our smaller ordered boundaries in PBEsol, on the same structures and by the same formula. Of those, 95 had a guest, and 183 were drawn at random. It gave no result on 2 more. Our DFT code's whole resistance differed from SIESTA's by a median 1.3%, and by at most 20%. In seven null tests, in which the guest was the host's own atom in a shaken supercell, the resistance came within 1.5% of the clean boundary's, and our margin for a real change is twice that. Without the refined run, what the guests add in the main method moved by a median 0.2% of the clean boundary's resistance, and by at most 3%, in 51 cells of 19 cases. A null test at copper's coherent twin was then 3.6% off, so without that run the margin is 7% at a boundary that reflects under a tenth.", "lab_check": "We found no usable measurement of what a known amount of an impurity adds to a boundary's resistance. On elemental metals' clean boundaries this method missed its lab check, as in earlier studies, since real polycrystals resisted up to several times as much.", "the_dilute_site": {"about": "In r²SCAN, PBEsol and RPBE, on r²SCAN's structures, scaled to each method's lattice, at a fixed length and at 0 K. A negative energy favours the boundary over the guest's lowest site in the bulk. In 20 tests, twice the area moved such an energy by about 0.04 eV on average (3 to 6% of the mean size), and by 0.2 eV at most. The lab check above isn't of these energies.", "sort": "an added atom", "distance_from_the_boundary's_plane_A": 0.0, "segregation_energy_eV": {"r²SCAN": -1.19, "PBEsol": -1.23, "RPBE": -0.97}}, "by_coverage": [{"guests_per_nm2": 1.18, "guests'_spacing_along_their_rows_and_between_those_A": [9.8, 8.7], "doubts": ["Some of these results are doubtful; see the notes after them."], "results": {"r²SCAN": {"specific_resistance_fOhm_m2": 0.15, "conductance_per_fOhm_m2": 0.9691, "perfect_crystal's_ballistic_conductance_per_fOhm_m2": 1.13, "percent_of_channels_reflected": 14.5, "program's_estimate_of_the_k_sum's_error_in_the_conductance_percent": 0.4}, "PBEsol": {"specific_resistance_fOhm_m2": 0.147, "conductance_per_fOhm_m2": 0.9737, "perfect_crystal's_ballistic_conductance_per_fOhm_m2": 1.14, "percent_of_channels_reflected": 14.4, "program's_estimate_of_the_k_sum's_error_in_the_conductance_percent": 0.4}, "LAK": {"specific_resistance_fOhm_m2": 0.158, "conductance_per_fOhm_m2": 0.9602, "perfect_crystal's_ballistic_conductance_per_fOhm_m2": 1.13, "percent_of_channels_reflected": 15.1, "program's_estimate_of_the_k_sum's_error_in_the_conductance_percent": 0.4}}, "clean_boundary's_specific_resistance_fOhm_m2": {"r²SCAN": 0.065, "PBEsol": 0.0651, "LAK": 0.067}, "added_resistance_fOhm_m2": {"r²SCAN": 0.0851, "PBEsol": 0.0823, "LAK": 0.0907}, "added_as_percent_of_the_clean": {"r²SCAN": 131, "PBEsol": 126, "LAK": 135}, "agreement": "All 3 methods with a value have it raise the resistance, by 126% to 135%.", "in_r²SCAN": {"guest's_neighbours_within_1.25_times_its_shortest_bonds_A": {"Cu": [2.02, 2.02, 2.03, 2.03, 2.03, 2.03, 2.39, 2.39]}, "widening_over_the_clean_boundary_A": 0.05, "grains'_slide_from_the_start_A": 0.0, "largest_change_in_a_distance_under_3.5_A_from_the_start_A": 0.02, "guest's_Bader_charge_e": -0.34}, "notes_on_the_results": {"doubts": ["In r²SCAN and PBEsol and LAK this cell or the clean one lacks the second, refined self-consistent run, so their difference is less sure."]}}, {"guests_per_nm2": 3.14, "guests'_spacing_along_their_rows_and_between_those_A": [5.7, 5.6], "doubts": ["Some of these results are doubtful; see the notes after them."], "results": {"r²SCAN": {"specific_resistance_fOhm_m2": 0.276, "conductance_per_fOhm_m2": 0.8644, "perfect_crystal's_ballistic_conductance_per_fOhm_m2": 1.13, "percent_of_channels_reflected": 23.8, "program's_estimate_of_the_k_sum's_error_in_the_conductance_percent": 0.3}, "PBEsol": {"specific_resistance_fOhm_m2": 0.269, "conductance_per_fOhm_m2": 0.8704, "perfect_crystal's_ballistic_conductance_per_fOhm_m2": 1.14, "percent_of_channels_reflected": 23.4, "program's_estimate_of_the_k_sum's_error_in_the_conductance_percent": 0.3}, "LAK": {"specific_resistance_fOhm_m2": 0.292, "conductance_per_fOhm_m2": 0.8511, "perfect_crystal's_ballistic_conductance_per_fOhm_m2": 1.13, "percent_of_channels_reflected": 24.9, "program's_estimate_of_the_k_sum's_error_in_the_conductance_percent": 0.4}}, "clean_boundary's_specific_resistance_fOhm_m2": {"r²SCAN": 0.065, "PBEsol": 0.0651, "LAK": 0.067}, "added_resistance_fOhm_m2": {"r²SCAN": 0.211, "PBEsol": 0.204, "LAK": 0.225}, "added_as_percent_of_the_clean": {"r²SCAN": 324, "PBEsol": 314, "LAK": 336}, "agreement": "All 3 methods with a value have it raise the resistance, by 314% to 336%.", "in_r²SCAN": {"guest's_neighbours_within_1.25_times_its_shortest_bonds_A": {"Cu": [2.01, 2.01, 2.02, 2.02, 2.02, 2.02, 2.43, 2.44]}, "widening_over_the_clean_boundary_A": 0.08, "grains'_slide_from_the_start_A": 0.0, "largest_change_in_a_distance_under_3.5_A_from_the_start_A": 0.25, "guest's_Bader_charge_e": -0.32}, "notes_on_the_results": {"doubts": ["In r²SCAN and PBEsol and LAK this cell or the clean one lacks the second, refined self-consistent run, so their difference is less sure."]}}, {"guests_per_nm2": 4.72, "guests'_spacing_along_their_rows_and_between_those_A": [4.4, 4.8], "doubts": ["Some of these results are doubtful; see the notes after them."], "results": {"r²SCAN": {"specific_resistance_fOhm_m2": 0.365, "conductance_per_fOhm_m2": 0.8019, "perfect_crystal's_ballistic_conductance_per_fOhm_m2": 1.13, "percent_of_channels_reflected": 29.3, "program's_estimate_of_the_k_sum's_error_in_the_conductance_percent": 0.4}, "PBEsol": {"specific_resistance_fOhm_m2": 0.355, "conductance_per_fOhm_m2": 0.8097, "perfect_crystal's_ballistic_conductance_per_fOhm_m2": 1.14, "percent_of_channels_reflected": 28.7, "program's_estimate_of_the_k_sum's_error_in_the_conductance_percent": 0.3}, "LAK": {"specific_resistance_fOhm_m2": 0.387, "conductance_per_fOhm_m2": 0.7867, "perfect_crystal's_ballistic_conductance_per_fOhm_m2": 1.13, "percent_of_channels_reflected": 30.4, "program's_estimate_of_the_k_sum's_error_in_the_conductance_percent": 0.4}}, "clean_boundary's_specific_resistance_fOhm_m2": {"r²SCAN": 0.065, "PBEsol": 0.0651, "LAK": 0.067}, "added_resistance_fOhm_m2": {"r²SCAN": 0.3, "PBEsol": 0.29, "LAK": 0.32}, "added_as_percent_of_the_clean": {"r²SCAN": 461, "PBEsol": 445, "LAK": 477}, "agreement": "All 3 methods with a value have it raise the resistance, by 445% to 477%.", "in_r²SCAN": {"guest's_neighbours_within_1.25_times_its_shortest_bonds_A": {"Cu": [2.01, 2.01, 2.01, 2.02, 2.03, 2.03, 2.45, 2.45]}, "widening_over_the_clean_boundary_A": 0.13, "grains'_slide_from_the_start_A": 0.0, "largest_change_in_a_distance_under_3.5_A_from_the_start_A": 0.28, "guest's_Bader_charge_e": -0.34}, "notes_on_the_results": {"doubts": ["In r²SCAN and PBEsol and LAK this cell or the clean one lacks the second, refined self-consistent run, so their difference is less sure."]}}], "the_boundary": {"about": "In r²SCAN, for the clean boundary in the periodic bicrystal. A bond joins atoms within 3.05 Å. An atom is disturbed if its neighbours lie, as a root mean square, over a tenth of the shortest bond from their places in either grain.", "lattice_constants_A": [3.576, 3.576, 3.576], "energy_J_m2": 0.348, "excess_volume_A3_per_A2": 0.14, "repeat's_area_A2": 10.6, "the_boundary's_plane_is": "a mirror", "disturbed_atoms_per_nm2": 28.3, "net_bonds_missing_per_nm2": 9.4, "shortest_distances_A": {"bicrystal": {"Cu–Cu": 2.39}, "bulk": {"Cu–Cu": 2.53}}}, "structure_at_4.72_guests_per_nm2": {"guest's_place_among_the_atoms_between_counted_from_0": 18, "repeat_in_the_plane_A": [[5.0567, 0.0, 0.0], [-1.2642, 4.1928, 0.0]], "lower_crystal": {"fills_the_heights_below_A": 2.772, "vectors_A": [[-2.5284, 0.0, 0.0], [1.2642, -4.1928, 0.0], [1.2642, -1.9058, 1.0781]], "atoms_A": [["Cu", 1.9, 3.236, 6.546]]}, "atoms_between_A": [["Cu", 0.635, 0.567, 3.309], ["Cu", 3.164, 0.567, 3.308], ["Cu", 0.635, 2.853, 4.385], ["Cu", 3.164, 2.854, 4.389], ["Cu", 1.899, 0.949, 5.466], ["Cu", 4.429, 0.948, 5.471], ["Cu", 1.896, 3.234, 6.533], ["Cu", -0.626, 3.233, 6.537], ["Cu", 3.157, 1.336, 7.633], ["Cu", 0.642, 1.334, 7.643], ["Cu", 3.155, 3.614, 8.671], ["Cu", 0.642, 3.613, 8.683], ["Cu", 4.425, 1.744, 9.787], ["Cu", 1.905, 1.704, 9.865], ["Cu", -0.689, 4.004, 10.808], ["Cu", 1.947, 3.99, 10.813], ["Cu", 0.616, 2.24, 12.084], ["Cu", 3.232, 2.138, 12.084], ["B", 1.878, 0.658, 12.085], ["Cu", 1.947, 3.989, 13.356], ["Cu", -0.689, 4.004, 13.361], ["Cu", 1.905, 1.704, 14.304], ["Cu", 4.425, 1.744, 14.382], ["Cu", 0.642, 3.612, 15.486], ["Cu", 3.155, 3.613, 15.498], ["Cu", 0.642, 1.333, 16.526], ["Cu", 3.157, 1.335, 16.536], ["Cu", -0.626, 3.232, 17.632], ["Cu", 1.896, 3.234, 17.635], ["Cu", 1.899, 0.948, 18.703], ["Cu", 4.429, 0.947, 18.698], ["Cu", 0.635, 2.852, 19.784], ["Cu", 3.164, 2.853, 19.78], ["Cu", 0.635, 0.565, 20.861], ["Cu", 3.164, 0.566, 20.861]], "upper_crystal": {"fills_the_heights_above_A": 21.396, "vectors_A": [[2.5284, 0.0, 0.0], [-1.2642, 4.1928, 0.0], [-1.2642, 1.9058, 1.0781]], "atoms_A": [["Cu", 1.9, 3.234, 17.623]]}}, "run_times": ["r²SCAN relaxation between two leads, in our DFT code (29 atoms): 22 s on 16 vCPUs (AMD EPYC).", "r²SCAN relaxation of a bicrystal and its third vector, in our DFT code (177 atoms): 182 s on 32 vCPUs (Intel Xeon).", "r²SCAN relaxation of a bicrystal and its third vector, in our DFT code (176 atoms): 11 s on one H200.", "r²SCAN relaxation between two leads, in our DFT code, 3 runs (59 to 233 atoms): 83 to 566 s each on 32 vCPUs (AMD EPYC, Intel Xeon).", "r²SCAN transmission in our DFT code (361 atoms): 486 s on one H100.", "PBEsol transmission in our DFT code (361 atoms): 514 s on one H100.", "LAK transmission in our DFT code (361 atoms): 627 s on one H100.", "r²SCAN transmission in our DFT code (45 atoms): 321 s on 16 vCPUs (AMD EPYC).", "PBEsol transmission in our DFT code (45 atoms): 476 s on 16 vCPUs (Intel Xeon).", "LAK transmission in our DFT code (45 atoms): 633 s on 16 vCPUs (AMD EPYC).", "r²SCAN relaxation of a bicrystal and its third vector, in our DFT code, 4 runs (44 to 67 atoms): 45 to 109 s each on 16 vCPUs (AMD EPYC, Intel Xeon).", "r²SCAN transmission in our DFT code, 2 runs (91 to 136 atoms): 1,552 to 2,667 s each on 32 vCPUs (AMD EPYC, Intel Xeon).", "PBEsol transmission in our DFT code, 2 runs (91 to 136 atoms): 1,725 to 3,109 s each on 32 vCPUs (AMD EPYC, Intel Xeon).", "LAK transmission in our DFT code, 2 runs (91 to 136 atoms): 2,960 to 5,188 s each on 32 vCPUs (Intel Xeon)."]}